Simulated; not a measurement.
{"material": "amorphous Ta₂O₅", "defect": "Br in place of O", "method": "These results are calculated by density functional theory, in the hybrid HSE06 unless a key names another functional. The film is modelled by 6 periodic cells, with no surface, which were chosen from 8 for a low energy and a wide gap. First the learned potential PET-MAD-S 1.6 quenched them from the melt at about 70 K/ps, with springs to keep hot anions from pairing. r²SCAN then aged each by keeping whichever of over 100 local disturbances lowered it, and r²SCAN+rVV10 relaxed it to zero stress. Plain r²SCAN then relaxed its atoms once more. Each site is a random O atom of a cell. The film only relaxes about the defect, and isn't melted or annealed with it, so an impurity that was there during growth may be bonded otherwise. Our plane-wave PAW DFT code relaxed each charge at fixed volume and spin, first in r²SCAN (500 eV) from distorted starts and from the neighbouring charges' structures, and then in HSE06 (450 eV) from the best of those, at Γ. Spin–orbit coupling and zero-point motion are left out. Charged cells have Kumagai and Oba's correction, and vertical levels that of Gake et al., both in our own code, with the film's dielectric constants from perturbation theory in r²SCAN, at Γ in one to three of its cells. A carrier that is trapped away from the defect gets a point charge of its own, even in a neutral cell. With a distant carrier the correction is rough, and can be off by more than the error stated below.", "known_error": "In our tests, mostly on vacancies, H and main-group guests in oxides and nitrides, a site's thermodynamic level in HSE06 moved by 0.05 eV in VASP at the same structures (root mean square), by 0.2 in a cell four times as large, and by 0.2 with 60% more starts, which moved a mean of six sites by 0.1. Most hardly moved, and a few by 1 eV or more. Those starts moved HSE06's vertical levels by 0.4 eV, and formation energies in both HSE06 and r²SCAN by 0.2, apart from two sites in Si₃N₄. Where we compared them, HSE06's gaps of such cells lay from about 1.5 eV under measured ones (SiO₂ and AlN) to about 1 over (Nb₂O₅), so whether a level near an edge is in a real film's gap isn't settled.", "check_against_measurements": "In HSE06, eleven vertical levels in amorphous oxides were 0.9 eV from measured absorption, photoemission and detrapping energies (root mean square), which misses our bar of 0.6, though an absorption also has the attraction that these leave out. The error in a change was 1.2 eV, against 2.1 for predicting none. HSE06's thermodynamic levels in two silicate glasses failed against redox potentials in melts: under 80% of pairs were in order, and changes were worse than predicting none. A melt compensates each charge and these cells don't, and the errors follow the defect's charge, by about 1 eV for each unit.", "definitions": "A level is the Fermi level at which two relaxed charges are equal in energy, whatever barrier lies between them. A vertical level keeps the atoms of its first charge, and has no attraction between electron and hole. Each method's edges are its own highest filled and lowest empty levels of the same cell with nothing added. They can be tail states, and they and the film's own traps can lie on the miscoordinated atoms that a fast quench leaves. U is the level at which a charge gains an electron less that at which it loses one. It is given only at sites where every carrier is on or beside the defect, so its mean needn't be the difference of the mean levels. A carrier counts as spread if under about half of it lies in a sphere of 15 atoms' volume. So small a cell can't hold a shallow, hydrogen-like state. A state with no unpaired electron is spin-restricted. Each method has its own state of each charge, which is the lowest that it found, except that one with a spread carrier has to be 0.7 eV lower to count, and one with a carrier trapped elsewhere 0.5 eV. Charges that weren't tried can be lower, as the film itself can trap further carriers. A bond is any contact within 0.45 Å of the covalent radii's sum that no third atom bridges at over 80°. But two cations, or two anions, that have two N or O neighbours in common count as bonded only if they share a filled orbital near the gap. Formation energies have the Fermi level at the method's own valence edge, and exchange atoms with solid Br₂ and O₂ molecules. They leave out what the glass itself gained, where undoing the defect shows a gain. An atom's spin or share is that in its Voronoi cell. Where a state lists contacts between the film's cations, two that have an N or O neighbour in common appear only if they share a filled orbital near the gap. A real bond can be missing from that list.", "charges_tried": ["+1", "0", "−1"], "site": "1 of 6", "place_angstrom": [6.28, 3.87, 9.94], "bonds_of_the_O_that_was_there_in_r2scan": "Ta at 1.99, Ta at 2.00, Ta at 2.54 Å", "the_host_cells_atoms_by_number_of_bonds_in_r2scan": {"O": {"2": 53, "3": 22}, "Ta": {"5": 9, "6": 20, "7": 1}}, "structure_before_relaxing_made_from_the_r2scan_host": {"lattice_angstrom": [[11.413, -0.349, -0.217], [-0.349, 11.32, 0.13], [-0.217, 0.13, 11.125]], "positions_angstrom": {"O1": [8.39, 8.03, 9.64], "O2": [5.21, 3.06, 1.51], "O3": [7.69, 10.3, 8.72], "O4": [4.25, 1.83, 8.13], "O5": [6.27, 1.08, 4.28], "O6": [5.85, 6.81, 9.1], "O7": [4.13, 5.44, 6.31], "O8": [10.69, 1.02, 4.06], "O9": [8.63, 0.53, 6.04], "O10": [5.92, 9.08, 10.5], "O11": [3.2, 9.25, 10.87], "O12": [-0.06, 3.34, 7.17], "O13": [9.57, 10.36, 0.02], "O14": [6.86, 10.73, 1.04], "O15": [0.57, 10.47, 2.25], "O16": [1.5, 1.7, 1.94], "O17": [8.65, 8.27, 1.44], "O18": [6.14, 5.51, 0.68], "O19": [3.11, 7.39, 8.04], "O20": [9.28, 5.94, 2.8], "O21": [1.87, -0.03, 10.65], "O22": [9.98, 3.54, 9.46], "O23": [7.25, 4.32, 3.04], "O24": [9.88, 3.52, 2.8], "O25": [8.43, 2.85, 4.96], "O26": [3.79, 1.83, 3.54], "O27": [4.26, 0.06, 5.82], "O28": [0.79, 9.4, 8.11], "O29": [2.76, 4.32, 2.14], "O30": [4.85, 0.27, 10.2], "O31": [7.99, 2.65, 7.74], "O32": [5.07, 8.6, 1.82], "O33": [8.62, 4.3, 0.26], "O34": [10.56, 4.83, 5.13], "O35": [10.38, 7.06, 7.51], "O36": [-0.1, 9.56, 10.89], "O37": [4.64, -0.11, 1.82], "O38": [7.36, 7.9, 7.12], "O39": [9.51, 7.58, 5.26], "O40": [2.03, 5.76, 4.74], "O41": [10.84, 8.05, 3.03], "O42": [1.51, 5.67, 7.2], "O43": [3.31, 2.27, -0.01], "O44": [3.38, 6.04, 10.67], "O45": [-0.06, 10.22, 5.11], "O46": [5.37, 9.81, 4.08], "O47": [7.79, 2.05, 1.37], "O48": [1.08, 4.5, 9.56], "O49": [0.58, 5.94, 2.25], "O50": [5.66, 3.14, 6.14], "O51": [4.26, 6.37, 3.05], "O52": [8.23, 5.36, 8.29], "O53": [10.3, 0.76, 1.53], "O54": [6.51, 0.71, 7.27], "O55": [1.75, 1.97, 8.68], "O56": [1.31, 8.18, 5.63], "O57": [0.87, 3.44, 4.14], "O58": [4.16, 7.89, 5.22], "O59": [0.0, 1.75, 10.65], "O60": [-0.08, 3.71, 1.16], "O61": [7.08, 7.5, 3.71], "O62": [2.76, 10.75, 8.67], "O63": [1.24, 7.51, 9.92], "O64": [10.34, 6.47, 0.13], "O65": [8.16, 1.45, 9.95], "O66": [2.15, 7.98, 2.87], "O67": [8.76, 9.84, 3.85], "O68": [7.89, 5.47, 5.55], "O69": [9.85, 9.88, 6.76], "O70": [5.2, 9.53, 7.87], "O71": [10.32, 0.97, 8.2], "O72": [2.59, 10.44, 4.03], "O73": [3.85, 4.58, 8.75], "O74": [2.52, 3.27, 6.22], "Ta75": [1.1, 9.34, 3.69], "Ta76": [3.37, 2.61, 1.91], "Ta77": [4.61, 0.02, 3.74], "Ta78": [1.64, 9.44, 9.86], "Ta79": [-0.04, 2.52, 2.77], "Ta80": [3.16, 1.22, 9.7], "Ta81": [8.88, 4.51, 4.22], "Ta82": [5.29, 7.96, 3.55], "Ta83": [5.01, 10.03, 0.52], "Ta84": [5.13, 5.49, 10.12], "Ta85": [-0.27, 8.85, 6.7], "Ta86": [9.63, 10.88, 5.09], "Ta87": [9.72, 8.22, -0.1], "Ta88": [4.08, 3.7, 7.03], "Ta89": [6.92, 3.82, 1.33], "Ta90": [2.92, 6.97, 6.23], "Ta91": [0.11, 2.85, 9.08], "Ta92": [0.8, 4.33, 5.88], "Ta93": [10.36, 4.92, 1.32], "Ta94": [4.39, 11.24, 7.65], "Ta95": [8.16, 3.8, 9.28], "Ta96": [2.38, 6.06, 2.94], "Ta97": [8.63, 6.63, 6.84], "Ta98": [8.56, 0.57, 0.56], "Ta99": [8.53, 0.69, 8.09], "Ta100": [6.61, 8.67, 8.83], "Ta101": [0.32, 0.05, 0.55], "Ta102": [9.0, 7.9, 3.32], "Ta103": [2.12, 6.02, 9.21], "Ta104": [7.01, 1.89, 5.72], "Br105": [6.28, 3.87, 9.94]}}, "gap_in_hse06_ev": 4.85, "gap_in_r2scan_ev": 3.75, "levels": [{"charges": "+1/0", "above_valence_edge_in_hse06_ev": 4.57, "below_conduction_edge_in_hse06_ev": 0.28, "above_valence_edge_in_r2scan_ev": 3.6, "notes_on_hse06": ["Here the spin changes on the atoms beside the Br, and hardly on the Br itself."]}, {"charges": "0/−1", "above_valence_edge_in_hse06_ev": 4.13, "below_conduction_edge_in_hse06_ev": 0.72, "above_valence_edge_in_r2scan_ev": 3.53, "notes_on_hse06": ["Here a carrier lies mainly on the film's atoms beyond the defect's first neighbours at charge −1, in a trap that the film has anyway or that the defect made."]}, {"charges": "+1/−1", "above_valence_edge_in_hse06_ev": 4.35, "below_conduction_edge_in_hse06_ev": 0.5, "above_valence_edge_in_r2scan_ev": 3.56, "notes_on_hse06": ["Here a carrier lies mainly on the film's atoms beyond the defect's first neighbours at charge −1, in a trap that the film has anyway or that the defect made."]}], "vertical_levels": [{"from_charge": "0", "to_charge": "+1", "above_valence_edge_in_hse06_ev": 3.55, "below_conduction_edge_in_hse06_ev": 1.3}], "states_in_hse06": [{"charge": "+1", "unpaired_electrons": 0, "lowest_of_the_charges_tried_at_fermi_levels": "below 4.35 eV", "formation_energy_in_r2scan_ev": 1.0, "correction_included_in_hse06_ev": 0.2, "bonds_of_the_added_Br": "Ta at 2.64, Ta at 2.65, Ta at 2.88 Å", "unpaired_electrons_tried_in_either_method": [0], "starts": {"HSE06": 1, "r²SCAN": 8}, "largest_force_ev_per_angstrom": 0.013, "relaxed_positions_of_atoms_that_moved_over_0.15_angstrom": {"O2": [5.2, 3.02, 1.67], "O18": [6.14, 5.34, 0.56], "O22": [10.17, 3.64, 9.39], "O44": [3.31, 6.22, 10.64], "O65": [8.33, 1.44, 9.98], "Ta84": [4.96, 5.62, 10.11], "Ta95": [8.41, 3.84, 9.32], "Br105": [5.92, 3.16, 9.85]}}, {"charge": "0", "unpaired_electrons": 1, "carriers": "on or beside the defect", "formation_energy_in_r2scan_ev": 4.6, "bonds_of_the_added_Br": "Ta at 2.61, Ta at 2.63, Ta at 2.85 Å", "atoms_with_most_spin": [{"atom": "Ta95", "spin": 0.55, "from_the_added_atom_angstrom": 2.6, "bonds": "O at 1.84, O at 1.92, O at 1.99, O at 2.15, O at 2.37, Br at 2.61 Å"}], "other_minima": [{"uncorrected_energy_over_this_in_hse06_ev": -0.18, "unpaired_electrons": 1, "carriers": "some trapped elsewhere in the film"}, {"uncorrected_energy_over_this_in_hse06_ev": 0.2, "unpaired_electrons": 1}], "unpaired_electrons_tried_in_either_method": [1], "starts": {"HSE06": 3, "r²SCAN": 13}, "largest_force_ev_per_angstrom": 0.032, "relaxed_positions_of_atoms_that_moved_over_0.15_angstrom": {"O2": [5.21, 3.03, 1.71], "O18": [6.17, 5.34, 0.58], "O22": [10.17, 3.74, 9.48], "O44": [3.4, 6.23, 10.62], "O65": [8.32, 1.48, 9.98], "Ta89": [6.92, 3.73, 1.44], "Ta95": [8.33, 3.76, 9.33], "Br105": [5.89, 3.1, 9.95]}}, {"charge": "−1", "unpaired_electrons": 0, "carriers": "some trapped elsewhere in the film", "lowest_of_the_charges_tried_at_fermi_levels": "above 4.35 eV", "formation_energy_in_r2scan_ev": 8.13, "correction_included_in_hse06_ev": -0.06, "bonds_of_the_added_Br": "Ta at 2.65, Ta at 2.65, Ta at 2.87 Å", "shortest_new_or_shortened_unbridged_contacts_between_the_films_cations": ["Ta99–Ta104 at 2.63 Å"], "trapped_pairs": [{"what": "a pair of electrons", "mainly_on": [{"atom": "Ta99", "share": 0.29, "from_the_added_atom_angstrom": 4.0, "bonds": "O at 1.87, O at 1.94, O at 2.08, O at 2.11, O at 2.13, O at 2.13, Ta at 2.63 Å"}, {"atom": "Ta104", "share": 0.27, "from_the_added_atom_angstrom": 4.3, "bonds": "O at 1.90, O at 1.96, O at 1.98, O at 2.05, O at 2.15, O at 2.18, Ta at 2.63 Å"}]}], "other_minima": [{"uncorrected_energy_over_this_in_hse06_ev": 0.38, "unpaired_electrons": 2}], "unpaired_electrons_tried_in_either_method": [0, 2], "starts": {"HSE06": 2, "r²SCAN": 16}, "largest_force_ev_per_angstrom": 0.044, "relaxed_positions_of_atoms_that_moved_over_0.15_angstrom": {"O2": [5.19, 3.01, 1.74], "O5": [6.21, 1.12, 4.47], "O9": [8.5, 0.28, 5.91], "O18": [6.13, 5.33, 0.63], "O22": [10.15, 3.69, 9.4], "O25": [8.6, 2.84, 5.07], "O26": [3.64, 1.73, 3.53], "O31": [7.93, 2.83, 7.8], "O37": [4.78, -0.11, 1.88], "O44": [3.29, 6.24, 10.68], "O52": [8.28, 5.47, 8.41], "O54": [6.38, 0.78, 7.41], "O59": [-0.11, 1.68, 10.55], "O65": [8.32, 1.51, 9.96], "O71": [10.28, 1.17, 7.95], "O73": [3.79, 4.72, 8.77], "Ta77": [4.77, 0.09, 3.83], "Ta84": [4.96, 5.64, 10.16], "Ta89": [6.89, 3.71, 1.47], "Ta95": [8.38, 3.89, 9.37], "Ta99": [8.44, 0.82, 7.94], "Ta104": [7.17, 1.97, 5.95], "Br105": [5.89, 3.17, 9.93]}}]}